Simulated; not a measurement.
{"pair": "Ar–Fe", "atomic_numbers": [18, 26], "series": ["Short-range repulsion between Ar and another atom", "Short-range repulsion between Fe and another atom"], "about": "The energy of two neutral atoms as they're pushed together, over that of the separate atoms in the same method. It sets how an ion scatters and slows in plasma etching, sputtering and implantation. Each value is that of the lowest electronic state found with the nuclei at rest. A real collision can be too fast to stay in that state, and can eject electrons, and in a solid the neighbours change the last few eV.", "method": "All-electron calculations in PySCF, spin-unrestricted, with scalar relativity (spin-free X2C), Gaussian nuclei, density fitting and no spin–orbit coupling. The basis is Dyall's uncontracted all-electron triple-zeta one, to which we added even-tempered diffuse functions, and d and f functions in its gaps. It has no counterpoise correction. Of the functionals, r²SCAN is the main one, and only ωB97M-V has a term for dispersion.", "search": "At each distance r²SCAN searched the spins and the numbers of filled σ, π, δ and φ orbitals, in the like double-zeta basis, with real orbitals and the symmetry C2v. It moved one electron at a time, tried the neighbouring distances' configurations and orbitals, and tried opposite spins on the two atoms. The other methods ranked up to twelve of its configurations within 2 eV of its lowest, in that basis. Its own lowest few and each of theirs were then run in the triple-zeta basis, where each method gives its lowest. They all start from r²SCAN's orbitals, so they can miss a state that it puts higher or lacks, as where Hartree–Fock would part the two spins further, or slide into another of the same symmetry. No solution's stability was tested, so one may be a saddle point, and too high. For each free atom, up to eight within 2 eV were run in every method. A d-block atom was also run from every high-spin filling of its s and d orbitals, and of their hybrids. Under about 100 eV, Hartree–Fock then made a like search of its own for the pair, and gives the lower of its two results. MP2 and CCSD(T) weren't run on that search's states.", "correlated_methods": "CCSD(T) is unrestricted MP2 in the triple-zeta basis, plus the difference between CCSD(T) and MP2 in the double-zeta one, without its highest empty orbitals. For the pair it's the lowest over the configurations that are lowest in r²SCAN, ωB97M-V or MP2. A run with an amplitude over 0.6 has broken down, and isn't counted, for the pair or for an atom. CCSD(T) also needs the same Hartree–Fock determinant in both bases. So under 100 eV it isn't given where a jump in the difference between their MP2 correlation energies suggests otherwise, as at about 0.2% of points. MP2 and CCSD(T) correlate the outer 32 of the 44 electrons, and are given only at distances where a gap still lies between those and the rest. In MP2 tests of four heavy pairs that freeze shallow shells, that raised the repulsion by up to 4% at 20 to 110 eV, and by up to 16% at a few eV.", "formulas": "ZBL, Kr–C and Molière aren't calculations of this pair. They're the general screened Coulomb formulas that simulators of sputtering and implantation use, with the last two on Firsov's screening length, as in SDTrimSP's manual (Mutzke et al., report IPP 2019-02).", "numerical_checks": "A sample of 89 pairs was searched again, about twice as widely. Atoms with open d shells are the hardest to search, and there is one such atom in 39 of those pairs, and two in 14. Of the sample's 1845 distances, the second search was over 0.05 eV lower at 5 (at worst by 0.08 eV, for Mg–La at 2.2 Å, or 4% of its energy of 2.11 eV), and the first at 4 (at worst by 0.12 eV, for Br–Zr at 2 Å, or 7.1% of its energy of -1.67 eV). At 24 test geometries of 12 pairs, a much finer grid, exact integrals on the same density, and dropping fewer nearly dependent functions each moved r²SCAN's repulsion by at most 0.004 eV, and at most 0.7%.", "lab_check": "This sort of pair hasn't been checked against measurements, which we have only for pairs of noble gases. Pairs of noble gases missed our check against 26 curves of 14 pairs, which were fitted to the scattering of fast beams between 1954 and 1974, and mostly come from one review (Leonas, Sov. Phys. Usp. 15, 266 (1973)). At the middles of those curves, from 0.4 to 78 eV, r²SCAN's closest approach is off by a mean 5.4% (the mark was 5%, the signed mean is +3.7% and the worst 13%), CCSD(T)'s by 5.4% and the ZBL formula's by 9.7%. In its changes between pairs, of a mean 0.61 Å, r²SCAN is off by 21% (the mark was a third), with the right sign in 219 of the 222 over 0.1 Å.", "doubts": ["Some of these results are doubtful; see the notes after them."], "free_atoms_in_r²SCAN": {"Ar": {"spin": 0, "highest_filled_level_eV": -10.71}, "Fe": {"spin": 4, "highest_filled_level_eV": -4.53}}, "energies_eV": [{"distance_Å": 0.2, "r²SCAN": 8920.0, "LDA": 8900.9, "PBE0": 8916.8, "ωB97M-V": 8921.2, "Hartree–Fock": 8930.6, "MP2": 8923.1, "CCSD(T)": 8924.1, "ZBL": 8746.0, "Kr–C": 8881.0, "Molière": 8592.8}, {"distance_Å": 0.25, "r²SCAN": 5582.8, "LDA": 5567.7, "PBE0": 5580.0, "ωB97M-V": 5583.8, "Hartree–Fock": 5589.4, "MP2": 5584.1, "CCSD(T)": 5584.8, "ZBL": 5435.9, "Kr–C": 5591.7, "Molière": 5504.2}, {"distance_Å": 0.3, "r²SCAN": 3646.9, "LDA": 3634.0, "PBE0": 3646.0, "ωB97M-V": 3648.8, "Hartree–Fock": 3655.0, "MP2": 3646.6, "CCSD(T)": 3649.5, "ZBL": 3573.0, "Kr–C": 3724.2, "Molière": 3762.4}, {"distance_Å": 0.35, "r²SCAN": 2452.5, "LDA": 2440.9, "PBE0": 2451.2, "ωB97M-V": 2453.9, "Hartree–Fock": 2460.6, "MP2": 2453.1, "CCSD(T)": 2454.7, "ZBL": 2447.7, "Kr–C": 2580.6, "Molière": 2692.4}, {"distance_Å": 0.4, "r²SCAN": 1701.8, "LDA": 1691.7, "PBE0": 1700.5, "ωB97M-V": 1702.9, "Hartree–Fock": 1708.0, "MP2": 1702.0, "CCSD(T)": 1703.3, "ZBL": 1732.0, "Kr–C": 1842.4, "Molière": 1991.7}, {"distance_Å": 0.45, "r²SCAN": 1223.1, "LDA": 1214.3, "PBE0": 1222.1, "ωB97M-V": 1224.3, "Hartree–Fock": 1228.7, "MP2": 1223.2, "CCSD(T)": 1224.5, "ZBL": 1258.0, "Kr–C": 1347.0, "Molière": 1509.7}, {"distance_Å": 0.5, "r²SCAN": 908.2, "LDA": 900.7, "PBE0": 907.5, "ωB97M-V": 909.4, "Hartree–Fock": 913.7, "MP2": 908.3, "CCSD(T)": 909.6, "ZBL": 933.6, "Kr–C": 1004.2, "Molière": 1165.4}, {"distance_Å": 0.6, "r²SCAN": 521.5, "LDA": 515.6, "PBE0": 521.6, "ωB97M-V": 522.9, "Hartree–Fock": 528.9, "MP2": 521.0, "CCSD(T)": 523.1, "ZBL": 541.0, "Kr–C": 585.1, "Molière": 721.9}, {"distance_Å": 0.7, "r²SCAN": 288.8, "LDA": 283.9, "PBE0": 289.0, "ωB97M-V": 290.1, "Hartree–Fock": 296.3, "MP2": 287.3, "CCSD(T)": 290.0, "ZBL": 330.2, "Kr–C": 358.3, "Molière": 463.3}, {"distance_Å": 0.8, "r²SCAN": 166.2, "LDA": 161.8, "PBE0": 166.5, "ωB97M-V": 167.3, "Hartree–Fock": 173.8, "MP2": 164.1, "CCSD(T)": 167.2, "ZBL": 209.5, "Kr–C": 228.0, "Molière": 304.4}, {"distance_Å": 0.9, "r²SCAN": 103.1, "LDA": 99.02, "PBE0": 103.5, "ωB97M-V": 104.1, "Hartree–Fock": 111.1, "MP2": 100.8, "CCSD(T)": 104.0, "ZBL": 136.9, "Kr–C": 149.4, "Molière": 203.5}, {"distance_Å": 1.0, "r²SCAN": 67.87, "LDA": 64.41, "PBE0": 68.48, "ωB97M-V": 69.26, "Hartree–Fock": 75.58, "MP2": 66.16, "CCSD(T)": 69.22, "ZBL": 91.59, "Kr–C": 100.3, "Molière": 137.8}, {"distance_Å": 1.1, "r²SCAN": 44.92, "LDA": 41.78, "PBE0": 45.55, "ωB97M-V": 46.22, "Hartree–Fock": 52.36, "MP2": 43.59, "CCSD(T)": 46.24, "ZBL": 62.53, "Kr–C": 68.51, "Molière": 94.29}, {"distance_Å": 1.2, "r²SCAN": 29.98, "LDA": 27.37, "PBE0": 30.56, "ωB97M-V": 31.08, "Hartree–Fock": 37.1, "MP2": 29.03, "CCSD(T)": 31.31, "ZBL": 43.45, "Kr–C": 47.5, "Molière": 65.06}, {"distance_Å": 1.3, "r²SCAN": 19.93, "LDA": 17.63, "PBE0": 20.53, "ωB97M-V": 20.97, "Hartree–Fock": 26.12, "MP2": 19.04, "CCSD(T)": 21.21, "ZBL": 30.66, "Kr–C": 33.31, "Molière": 45.2}, {"distance_Å": 1.4, "r²SCAN": 13.26, "LDA": 11.2, "PBE0": 13.85, "ωB97M-V": 14.19, "Hartree–Fock": 18.42, "MP2": 13.03, "CCSD(T)": 14.5, "ZBL": 21.94, "Kr–C": 23.57, "Molière": 31.6}, {"distance_Å": 1.5, "r²SCAN": 8.89, "LDA": 7.046, "PBE0": 9.447, "ωB97M-V": 9.705, "Hartree–Fock": 13.11, "MP2": 8.806, "CCSD(T)": 10.15, "ZBL": 15.91, "Kr–C": 16.81, "Molière": 22.2}, {"distance_Å": 1.6, "r²SCAN": 6.071, "LDA": 4.4, "PBE0": 6.549, "ωB97M-V": 6.737, "Hartree–Fock": 9.451, "MP2": 6.365, "CCSD(T)": 7.022, "ZBL": 11.68, "Kr–C": 12.06, "Molière": 15.66}, {"distance_Å": 1.8, "r²SCAN": 2.627, "LDA": 1.798, "PBE0": 3.022, "ωB97M-V": 3.254, "Hartree–Fock": 5.061, "MP2": 3.234, "CCSD(T)": 3.462, "ZBL": 6.501, "Kr–C": 6.298, "Molière": 7.89}, {"distance_Å": 2.0, "r²SCAN": 1.162, "LDA": 0.663, "PBE0": 1.52, "ωB97M-V": 1.699, "Hartree–Fock": 2.888, "MP2": 1.78, "CCSD(T)": 1.883, "ZBL": 3.759, "Kr–C": 3.34, "Molière": 4.024}, {"distance_Å": 2.2, "r²SCAN": 0.549, "LDA": 0.191, "PBE0": 0.868, "ωB97M-V": 1.017, "Hartree–Fock": 1.791, "MP2": 1.144, "CCSD(T)": 1.152, "ZBL": 2.244, "Kr–C": 1.791, "Molière": 2.073}, {"distance_Å": 2.4, "r²SCAN": 0.282, "LDA": 0.017, "PBE0": 0.555, "ωB97M-V": 0.671, "Hartree–Fock": 1.167, "MP2": 0.782, "CCSD(T)": 0.762, "ZBL": 1.375, "Kr–C": 0.969, "Molière": 1.077}, {"distance_Å": 2.6, "r²SCAN": 0.155, "LDA": -0.045, "PBE0": 0.374, "ωB97M-V": 0.431, "Hartree–Fock": 0.782, "MP2": 0.473, "CCSD(T)": 0.511, "ZBL": 0.86, "Kr–C": 0.528, "Molière": 0.563}, {"distance_Å": 2.8, "r²SCAN": 0.087, "LDA": -0.066, "PBE0": 0.25, "ωB97M-V": 0.265, "Hartree–Fock": 0.528, "MP2": 0.284, "CCSD(T)": 0.325, "ZBL": 0.547, "Kr–C": 0.29, "Molière": 0.296}, {"distance_Å": 3.0, "r²SCAN": 0.048, "LDA": -0.069, "PBE0": 0.161, "ωB97M-V": 0.151, "Hartree–Fock": 0.355, "MP2": 0.159, "CCSD(T)": 0.202, "ZBL": 0.353, "Kr–C": 0.16, "Molière": 0.157}], "closest_approach": {"about": "The turning point of a head-on collision with that energy in the centre-of-mass frame, by interpolating each method's energies.", "values": [{"energy_eV": 1, "distance_Å": {"r²SCAN": 2.039, "LDA": 1.921, "PBE0": 2.145, "ωB97M-V": 2.208, "Hartree–Fock": 2.476, "MP2": 2.271, "CCSD(T)": 2.266, "ZBL": 2.535, "Kr–C": 2.39, "Molière": 2.423}, "formulas'_errors_in_%_of_r²SCAN's_distance": {"ZBL": 24.3, "Kr–C": 17.2, "Molière": 18.8}, "of_the_methods_but_Hartree–Fock": {"spread_in_%_of_r²SCAN's_distance": 17.2, "against_ZBL": "all stop the atoms closer together"}}, {"energy_eV": 3, "distance_Å": {"r²SCAN": 1.768, "LDA": 1.686, "PBE0": 1.802, "ωB97M-V": 1.824, "Hartree–Fock": 1.985, "MP2": 1.824, "CCSD(T)": 1.844, "ZBL": 2.086, "Kr–C": 2.034, "Molière": 2.088}, "formulas'_errors_in_%_of_r²SCAN's_distance": {"ZBL": 18.0, "Kr–C": 15.1, "Molière": 18.1}, "of_the_methods_but_Hartree–Fock": {"spread_in_%_of_r²SCAN's_distance": 9.0, "against_ZBL": "all stop the atoms closer together"}}, {"energy_eV": 10, "distance_Å": {"r²SCAN": 1.47, "LDA": 1.425, "PBE0": 1.485, "ωB97M-V": 1.492, "Hartree–Fock": 1.583, "MP2": 1.466, "CCSD(T)": 1.504, "ZBL": 1.652, "Kr–C": 1.657, "Molière": 1.73}, "formulas'_errors_in_%_of_r²SCAN's_distance": {"ZBL": 12.3, "Kr–C": 12.7, "Molière": 17.7}, "of_the_methods_but_Hartree–Fock": {"spread_in_%_of_r²SCAN's_distance": 5.4, "against_ZBL": "all stop the atoms closer together"}}, {"energy_eV": 30, "distance_Å": {"r²SCAN": 1.2, "LDA": 1.179, "PBE0": 1.205, "ωB97M-V": 1.209, "Hartree–Fock": 1.261, "MP2": 1.192, "CCSD(T)": 1.211, "ZBL": 1.306, "Kr–C": 1.33, "Molière": 1.415}, "formulas'_errors_in_%_of_r²SCAN's_distance": {"ZBL": 8.9, "Kr–C": 10.8, "Molière": 17.9}, "of_the_methods_but_Hartree–Fock": {"spread_in_%_of_r²SCAN's_distance": 2.7, "against_ZBL": "all stop the atoms closer together"}}, {"energy_eV": 100, "distance_Å": {"r²SCAN": 0.907, "LDA": 0.898, "PBE0": 0.908, "ωB97M-V": 0.909, "Hartree–Fock": 0.926, "MP2": 0.902, "CCSD(T)": 0.909, "ZBL": 0.978, "Kr–C": 1.001, "Molière": 1.084}, "formulas'_errors_in_%_of_r²SCAN's_distance": {"ZBL": 7.8, "Kr–C": 10.3, "Molière": 19.6}, "of_the_methods_but_Hartree–Fock": {"spread_in_%_of_r²SCAN's_distance": 1.3, "against_ZBL": "all stop the atoms closer together"}}, {"energy_eV": 300, "distance_Å": {"r²SCAN": 0.693, "LDA": 0.691, "PBE0": 0.693, "ωB97M-V": 0.694, "Hartree–Fock": 0.698, "MP2": 0.693, "CCSD(T)": 0.694, "ZBL": 0.72, "Kr–C": 0.738, "Molière": 0.804}, "formulas'_errors_in_%_of_r²SCAN's_distance": {"ZBL": 3.9, "Kr–C": 6.5, "Molière": 15.9}, "of_the_methods_but_Hartree–Fock": {"spread_in_%_of_r²SCAN's_distance": 0.5, "against_ZBL": "all stop the atoms closer together"}}, {"energy_eV": 1000, "distance_Å": {"r²SCAN": 0.4835, "LDA": 0.4822, "PBE0": 0.4834, "ωB97M-V": 0.4837, "Hartree–Fock": 0.4844, "MP2": 0.4835, "CCSD(T)": 0.4838, "ZBL": 0.4882, "Kr–C": 0.501, "Molière": 0.531}, "formulas'_errors_in_%_of_r²SCAN's_distance": {"ZBL": 1.0, "Kr–C": 3.6, "Molière": 9.8}, "of_the_methods_but_Hartree–Fock": {"spread_in_%_of_r²SCAN's_distance": 0.3, "against_ZBL": "all stop the atoms closer together"}}, {"energy_eV": 3000, "distance_Å": {"r²SCAN": 0.3241, "LDA": 0.3236, "PBE0": 0.3241, "ωB97M-V": 0.3242, "Hartree–Fock": 0.3245, "MP2": 0.3241, "CCSD(T)": 0.3242, "ZBL": 0.3225, "Kr–C": 0.3289, "Molière": 0.3332}, "formulas'_errors_in_%_of_r²SCAN's_distance": {"ZBL": -0.5, "Kr–C": 1.5, "Molière": 2.8}, "of_the_methods_but_Hartree–Fock": {"spread_in_%_of_r²SCAN's_distance": 0.2, "against_ZBL": "all stop the atoms farther apart"}}]}, "momentum_transfer_cross_section": {"about": "The classical scattering integral of 1 − cos θ over the impact area, at that energy in the centre-of-mass frame, by our own quadrature. A calculated curve counts only where it's positive, so the pair's attraction is left out. The nuclear stopping is the energy that the moving atom loses to one at rest, integrated over the impact area, and so is that area times half its loss in a head-on collision. It's for the elements' mean masses, and leaves out electronic stopping.", "values": [{"energy_eV": 100, "area_Å²": {"r²SCAN": 3.11, "LDA": 3.03, "PBE0": 3.11, "ωB97M-V": 3.13, "Hartree–Fock": 3.29, "MP2": 3.05, "CCSD(T)": 3.13, "ZBL": 3.6, "Kr–C": 3.77, "Molière": 4.38}, "formulas'_errors_in_%_of_r²SCAN's_area": {"ZBL": 15.9, "Kr–C": 21.5, "Molière": 41.0}, "nuclear_stopping": {"Ar on Fe": {"energy_in_the_laboratory_eV": 172, "eV_Å²": {"r²SCAN": 259.0, "ZBL": 300.0}}, "Fe on Ar": {"energy_in_the_laboratory_eV": 240, "eV_Å²": {"r²SCAN": 362.0, "ZBL": 420.0}}}}, {"energy_eV": 300, "area_Å²": {"r²SCAN": 1.81, "LDA": 1.79, "PBE0": 1.81, "ωB97M-V": 1.81, "Hartree–Fock": 1.84, "MP2": 1.79, "CCSD(T)": 1.81, "ZBL": 2.03, "Kr–C": 2.13, "Molière": 2.53}, "formulas'_errors_in_%_of_r²SCAN's_area": {"ZBL": 12.2, "Kr–C": 17.9, "Molière": 39.9}, "nuclear_stopping": {"Ar on Fe": {"energy_in_the_laboratory_eV": 515, "eV_Å²": {"r²SCAN": 452.0, "ZBL": 507.0}}, "Fe on Ar": {"energy_in_the_laboratory_eV": 719, "eV_Å²": {"r²SCAN": 632.0, "ZBL": 709.0}}}}, {"energy_eV": 1000, "area_Å²": {"r²SCAN": 0.949, "LDA": 0.944, "PBE0": 0.949, "ωB97M-V": 0.95, "Hartree–Fock": 0.954, "MP2": 0.949, "CCSD(T)": 0.95, "ZBL": 0.976, "Kr–C": 1.03, "Molière": 1.19}, "formulas'_errors_in_%_of_r²SCAN's_area": {"ZBL": 2.8, "Kr–C": 8.2, "Molière": 25.5}, "nuclear_stopping": {"Ar on Fe": {"energy_in_the_laboratory_eV": 1715, "eV_Å²": {"r²SCAN": 792.0, "ZBL": 814.0}}, "Fe on Ar": {"energy_in_the_laboratory_eV": 2398, "eV_Å²": {"r²SCAN": 1110.0, "ZBL": 1140.0}}}}, {"energy_eV": 3000, "area_Å²": {"r²SCAN": 0.448, "LDA": 0.446, "PBE0": 0.448, "ωB97M-V": 0.448, "Hartree–Fock": 0.449, "MP2": 0.448, "CCSD(T)": 0.448, "ZBL": 0.45, "Kr–C": 0.472, "Molière": 0.509}, "formulas'_errors_in_%_of_r²SCAN's_area": {"ZBL": 0.5, "Kr–C": 5.4, "Molière": 13.6}, "nuclear_stopping": {"Ar on Fe": {"energy_in_the_laboratory_eV": 5146, "eV_Å²": {"r²SCAN": 1120.0, "ZBL": 1130.0}}, "Fe on Ar": {"energy_in_the_laboratory_eV": 7194, "eV_Å²": {"r²SCAN": 1570.0, "ZBL": 1580.0}}}}]}, "electronic_states": {"about": "In r²SCAN. The screening is the energy as a share of the bare nuclei's repulsion. The spin is the excess of electrons with one spin over those with the other, or 2S. Where S² is well over S(S + 1), the determinant mixes several spin states, and its spin needn't be the true ground state's. Other methods' spins are given where their lowest configuration's differs. A dipole is positive if the second atom's end is. The next configuration's energy is over the lowest's, and is given only where one that was run lies within 1 eV. It has to differ in its numbers of σ, π, δ or φ electrons, or of doubly filled orbitals.", "values": [{"distance_Å": 0.2, "screening": 0.265, "electrons": "20 σ, 20 π, 4 δ", "spin": 0, "S²": 0.0, "highest_filled_level_eV": -4.32, "dipole_D": -4.22, "starts_tried": 4}, {"distance_Å": 0.25, "screening": 0.207, "electrons": "20 σ, 20 π, 4 δ", "spin": 0, "S²": 0.0, "highest_filled_level_eV": -5.86, "dipole_D": -4.65, "starts_tried": 7}, {"distance_Å": 0.3, "screening": 0.162, "electrons": "20 σ, 20 π, 4 δ", "spin": 0, "S²": 0.0, "highest_filled_level_eV": -3.91, "dipole_D": -5.55, "spin_in_other_methods": {"Hartree–Fock": 2}, "next_configuration_eV": 0.94, "starts_tried": 11}, {"distance_Å": 0.35, "screening": 0.127, "electrons": "20 σ, 20 π, 4 δ", "spin": 0, "S²": 0.0, "highest_filled_level_eV": -4.46, "dipole_D": -3.41, "starts_tried": 7}, {"distance_Å": 0.4, "screening": 0.101, "electrons": "20 σ, 20 π, 4 δ", "spin": 0, "S²": 0.0, "highest_filled_level_eV": -4.49, "dipole_D": -2.58, "starts_tried": 6}, {"distance_Å": 0.45, "screening": 0.0817, "electrons": "20 σ, 20 π, 4 δ", "spin": 0, "S²": 0.0, "highest_filled_level_eV": -4.58, "dipole_D": -2.28, "starts_tried": 5}, {"distance_Å": 0.5, "screening": 0.0674, "electrons": "20 σ, 20 π, 4 δ", "spin": 0, "S²": 0.0, "highest_filled_level_eV": -4.72, "dipole_D": -1.84, "starts_tried": 5}, {"distance_Å": 0.6, "screening": 0.0464, "electrons": "20 σ, 20 π, 4 δ", "spin": 0, "S²": 0.0, "highest_filled_level_eV": -5.48, "dipole_D": 3.21, "starts_tried": 6}, {"distance_Å": 0.7, "screening": 0.03, "electrons": "20 σ, 20 π, 4 δ", "spin": 0, "S²": 0.0, "highest_filled_level_eV": -6.33, "dipole_D": 4.06, "starts_tried": 6}, {"distance_Å": 0.8, "screening": 0.0197, "electrons": "20 σ, 20 π, 4 δ", "spin": 0, "S²": 0.0, "highest_filled_level_eV": -5.95, "dipole_D": 3.05, "starts_tried": 8}, {"distance_Å": 0.9, "screening": 0.0138, "electrons": "20 σ, 20 π, 4 δ", "spin": 0, "S²": 0.0, "highest_filled_level_eV": -5.49, "dipole_D": 2.17, "starts_tried": 13}, {"distance_Å": 1.0, "screening": 0.0101, "electrons": "22 σ, 18 π, 4 δ", "spin": 2, "S²": 2.01, "highest_filled_level_eV": -5.17, "dipole_D": 0.93, "next_configuration_eV": 0.3, "starts_tried": 15}, {"distance_Å": 1.1, "screening": 0.00733, "electrons": "22 σ, 18 π, 4 δ", "spin": 2, "S²": 2.01, "highest_filled_level_eV": -4.42, "dipole_D": 1.39, "next_configuration_eV": 0.23, "starts_tried": 19}, {"distance_Å": 1.2, "screening": 0.00534, "electrons": "22 σ, 19 π, 3 δ", "spin": 2, "S²": 2.01, "highest_filled_level_eV": -4.31, "dipole_D": 1.63, "next_configuration_eV": 0.26, "starts_tried": 21}, {"distance_Å": 1.3, "screening": 0.00384, "electrons": "22 σ, 19 π, 3 δ", "spin": 2, "S²": 2.01, "highest_filled_level_eV": -3.92, "dipole_D": 1.36, "spin_in_other_methods": {"Hartree–Fock": 4}, "next_configuration_eV": 0.57, "starts_tried": 22}, {"distance_Å": 1.4, "screening": 0.00275, "electrons": "22 σ, 19 π, 3 δ", "spin": 2, "S²": 2.01, "highest_filled_level_eV": -3.61, "dipole_D": 0.98, "spin_in_other_methods": {"Hartree–Fock": 4}, "next_configuration_eV": 0.54, "starts_tried": 23}, {"distance_Å": 1.5, "screening": 0.00198, "electrons": "22 σ, 19 π, 3 δ", "spin": 2, "S²": 2.02, "highest_filled_level_eV": -3.37, "dipole_D": 0.55, "spin_in_other_methods": {"Hartree–Fock": 4}, "next_configuration_eV": 0.38, "starts_tried": 24}, {"distance_Å": 1.6, "screening": 0.00144, "electrons": "22 σ, 19 π, 3 δ", "spin": 2, "S²": 2.28, "highest_filled_level_eV": -3.49, "dipole_D": -0.56, "spin_in_other_methods": {"Hartree–Fock": 4, "MP2": 4, "CCSD(T)": 4}, "next_configuration_eV": 0.05, "starts_tried": 29}, {"distance_Å": 1.8, "screening": 0.000702, "electrons": "23 σ, 18 π, 3 δ", "spin": 4, "S²": 6.02, "highest_filled_level_eV": -3.81, "dipole_D": -3.49, "spin_in_other_methods": {"LDA": 2, "MP2": 2}, "next_configuration_eV": 0.21, "starts_tried": 22}, {"distance_Å": 2.0, "screening": 0.000345, "electrons": "23 σ, 18 π, 3 δ", "spin": 4, "S²": 6.02, "highest_filled_level_eV": -3.92, "dipole_D": -3.31, "next_configuration_eV": 0.16, "starts_tried": 20}, {"distance_Å": 2.2, "screening": 0.000179, "electrons": "23 σ, 18 π, 3 δ", "spin": 4, "S²": 6.02, "highest_filled_level_eV": -3.83, "dipole_D": -2.97, "next_configuration_eV": 0.15, "starts_tried": 26}, {"distance_Å": 2.4, "screening": 0.0001, "electrons": "23 σ, 18 π, 3 δ", "spin": 4, "S²": 6.02, "highest_filled_level_eV": -3.89, "dipole_D": -2.52, "next_configuration_eV": 0.14, "starts_tried": 26}, {"distance_Å": 2.6, "screening": 5.97e-05, "electrons": "23 σ, 18 π, 3 δ", "spin": 4, "S²": 6.02, "highest_filled_level_eV": -3.99, "dipole_D": -2.04, "next_configuration_eV": 0.13, "starts_tried": 26}, {"distance_Å": 2.8, "screening": 3.63e-05, "electrons": "23 σ, 18 π, 3 δ", "spin": 4, "S²": 6.02, "highest_filled_level_eV": -4.1, "dipole_D": -1.59, "next_configuration_eV": 0.13, "starts_tried": 27}, {"distance_Å": 3.0, "screening": 2.15e-05, "electrons": "23 σ, 18 π, 3 δ", "spin": 4, "S²": 6.02, "highest_filled_level_eV": -4.21, "dipole_D": -1.19, "next_configuration_eV": 0.11, "starts_tried": 26}]}, "convergence_with_the_basis": [{"distance_Å": 0.35, "r²SCAN_eV": {"double_zeta": 2482.1, "triple_zeta": 2452.5, "quadruple_zeta": 2450.8}, "triple_over_quadruple_in_%": 0.1}, {"distance_Å": 0.7, "r²SCAN_eV": {"double_zeta": 293.8, "triple_zeta": 288.8, "quadruple_zeta": 288.4}, "triple_over_quadruple_in_%": 0.1}, {"distance_Å": 1.2, "r²SCAN_eV": {"double_zeta": 31.11, "triple_zeta": 29.98, "quadruple_zeta": 29.9}, "triple_over_quadruple_in_%": 0.2}, {"distance_Å": 1.8, "r²SCAN_eV": {"double_zeta": 2.739, "triple_zeta": 2.627, "quadruple_zeta": 2.607}, "triple_over_quadruple_in_%": 0.8}], "against_VASP": {"about": "How close VASP's PAW files can come. These are other runs than those above: r²SCAN without spin and with Fermi smearing of 0.3 eV, for the pair and its atoms, so that both codes treat spin and occupations alike. The values are free energies. VASP had its PBE-made files, a cubic box of 11 Å and the stated cutoff. Its error is against PySCF with all electrons, and includes those of its frozen cores, its overlapping spheres, its cutoff and its box, and that of PySCF's basis. The box's reached 3.5% in tests with Cs, at 3 eV. VASP's error is given as a percentage only where the all-electron repulsion is over 3 eV. A null is a run that didn't converge or finish, as VASP's may not where its spheres overlap far.", "values": [{"distance_Å": 0.8, "all_electrons_eV": 163.3, "VASP_eV": {"Ar and Fe at 400 eV": 109.5, "Ar and Fe_pv at 400 eV": 138.8, "Ar_GW and Fe_sv_GW at 900 eV": 160.1}, "error_in_%": {"Ar and Fe at 400 eV": -32.9, "Ar and Fe_pv at 400 eV": -15.0, "Ar_GW and Fe_sv_GW at 900 eV": -1.9}}, {"distance_Å": 0.9, "all_electrons_eV": 100.2, "VASP_eV": {"Ar and Fe at 400 eV": 81.2, "Ar and Fe_pv at 400 eV": 95.7, "Ar_GW and Fe_sv_GW at 900 eV": 97.45}, "error_in_%": {"Ar and Fe at 400 eV": -19.0, "Ar and Fe_pv at 400 eV": -4.5, "Ar_GW and Fe_sv_GW at 900 eV": -2.7}}, {"distance_Å": 1.0, "all_electrons_eV": 65.0, "VASP_eV": {"Ar and Fe at 400 eV": 62.01, "Ar and Fe_pv at 400 eV": 68.34, "Ar_GW and Fe_sv_GW at 900 eV": 63.53}, "error_in_%": {"Ar and Fe at 400 eV": -4.6, "Ar and Fe_pv at 400 eV": 5.1, "Ar_GW and Fe_sv_GW at 900 eV": -2.3}}, {"distance_Å": 1.1, "all_electrons_eV": 42.09, "VASP_eV": {"Ar and Fe at 400 eV": 44.77, "Ar and Fe_pv at 400 eV": 46.65, "Ar_GW and Fe_sv_GW at 900 eV": 42.49}, "error_in_%": {"Ar and Fe at 400 eV": 6.4, "Ar and Fe_pv at 400 eV": 10.8, "Ar_GW and Fe_sv_GW at 900 eV": 1.0}}, {"distance_Å": 1.2, "all_electrons_eV": 27.29, "VASP_eV": {"Ar and Fe at 400 eV": 30.16, "Ar and Fe_pv at 400 eV": 30.39, "Ar_GW and Fe_sv_GW at 900 eV": 28.3}, "error_in_%": {"Ar and Fe at 400 eV": 10.5, "Ar and Fe_pv at 400 eV": 11.4, "Ar_GW and Fe_sv_GW at 900 eV": 3.7}}, {"distance_Å": 1.3, "all_electrons_eV": 17.47, "VASP_eV": {"Ar and Fe at 400 eV": 19.43, "Ar and Fe_pv at 400 eV": 19.09, "Ar_GW and Fe_sv_GW at 900 eV": 18.31}, "error_in_%": {"Ar and Fe at 400 eV": 11.2, "Ar and Fe_pv at 400 eV": 9.2, "Ar_GW and Fe_sv_GW at 900 eV": 4.8}}, {"distance_Å": 1.4, "all_electrons_eV": 10.96, "VASP_eV": {"Ar and Fe at 400 eV": 12.12, "Ar and Fe_pv at 400 eV": 11.69, "Ar_GW and Fe_sv_GW at 900 eV": 11.43}, "error_in_%": {"Ar and Fe at 400 eV": 10.6, "Ar and Fe_pv at 400 eV": 6.7, "Ar_GW and Fe_sv_GW at 900 eV": 4.2}}, {"distance_Å": 1.5, "all_electrons_eV": 6.704, "VASP_eV": {"Ar and Fe at 400 eV": 7.375, "Ar and Fe_pv at 400 eV": 7.05, "Ar_GW and Fe_sv_GW at 900 eV": 6.887}, "error_in_%": {"Ar and Fe at 400 eV": 10.0, "Ar and Fe_pv at 400 eV": 5.2, "Ar_GW and Fe_sv_GW at 900 eV": 2.7}}, {"distance_Å": 1.6, "all_electrons_eV": 3.982, "VASP_eV": {"Ar and Fe at 400 eV": 4.367, "Ar and Fe_pv at 400 eV": 4.173, "Ar_GW and Fe_sv_GW at 900 eV": 4.026}, "error_in_%": {"Ar and Fe at 400 eV": 9.7, "Ar and Fe_pv at 400 eV": 4.8, "Ar_GW and Fe_sv_GW at 900 eV": 1.1}}, {"distance_Å": 1.8, "all_electrons_eV": 1.26, "VASP_eV": {"Ar and Fe at 400 eV": 1.38, "Ar and Fe_pv at 400 eV": 1.333, "Ar_GW and Fe_sv_GW at 900 eV": 1.247}}, {"distance_Å": 2.0, "all_electrons_eV": 0.333, "VASP_eV": {"Ar and Fe at 400 eV": 0.369, "Ar and Fe_pv at 400 eV": 0.365, "Ar_GW and Fe_sv_GW at 900 eV": 0.32}}]}, "notes_on_the_results": {"doubts": ["At 1.5, 2.2 Å a coupled-cluster amplitude is over 0.25, so one determinant describes the pair poorly, and MP2 and CCSD(T) are less sure there.", "At 1.3 Å MP2 is over 1.5 eV and over 10% from CCSD(T), so its second order isn't enough there."]}, "run_times": ["a free atom's levels in PySCF, in r²SCAN and then Hartree–Fock, to choose its frozen core, 2 runs (1 atoms): 3 to 9 s each on 16 vCPUs (AMD EPYC).", "all-electron runs of a free atom in PySCF: a search of its configurations in r²SCAN, and then LDA, PBE0, ωB97M-V, Hartree–Fock, MP2 and CCSD(T), 2 runs (1 atoms): 12 to 110 s each on 16 vCPUs (AMD EPYC, Intel Xeon).", "all-electron runs of the pair at each distance in PySCF: a search of its configurations in r²SCAN, and then LDA, PBE0, ωB97M-V, Hartree–Fock, MP2 and CCSD(T) (2 atoms): 3,858 s on 16 vCPUs (Intel Xeon).", "a search of the pair's configurations, in all-electron Hartree–Fock in PySCF (2 atoms): 659 s on 16 vCPUs (Intel Xeon).", "all-electron runs of a free atom in PySCF, from each high-spin filling of its s and d orbitals: r²SCAN, LDA, PBE0, ωB97M-V, Hartree–Fock, MP2 and CCSD(T) (1 atoms): 98 s on 16 vCPUs (AMD EPYC).", "all-electron r²SCAN single points without spin in PySCF, of the pair and its atoms (2 atoms): 95 s on 16 vCPUs (Intel Xeon)."]}